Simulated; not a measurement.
{"formula": "CaFe2P2", "space_group": "I4/mmm", "property": "surface energy and work function", "of": {"face": "(0 0 1)", "terminations": ["Ca, with P at 1.56 Å beneath it as cut", "P, with 2 Fe at 1.23 Å beneath it as cut"]}, "method": {"name": "r²SCAN on a slab", "program": "dft", "known_error": "In our r²SCAN tests on four faces of Fe and Ni, work functions were 0.25 to 1.0 eV too low, and Fe's mean surface energy matched measurement; other magnets' are untested."}, "notes": ["The slab was started in the crystal's magnetic order, and no other was tried at the face.", "The surface stress is rough: in our test on one face of a metal, it went from 0.8 to 1.9 N/m with the mesh and the thickness.", "The moments are sizes, for each element's outermost atoms, however deep those lie. Each is within a sphere whose radius is about 0.4 of its atom's shortest bond, so a change in that bond at the face changes the value by that alone.", "The cut breaks 27.9 Ca–P (3.07 to 3.13 Å) bonds per nm², for the two new faces together.", "The slab's two sides differ, so its energy and stress are their means, and any pair of numbers is in the order of the terminations.", "The slab is bare and stoichiometric. A learned potential (PET-OMat) chose its cut and starting positions, from which r²SCAN relaxed it, with its middle held. A reconstruction may have been missed, and no other thickness was tried.", "The remaining notes are on the crystal's structure and ground state.", "In square sheets of Fe in tetrahedra, r²SCAN gives moments that are too large, and often a gap. Real crystals with such sheets are mostly metals, with smaller moments or, as in FeSe and LiFeAs, no magnetic order.", "r²SCAN can give a metal moments that are too large, or that the real one lacks, and can choose the wrong order."], "caution": "The crystal's structure or ground state is in some doubt; see the notes after the results.", "values": {"mean_surface_energy_J_per_m2": 1.18, "work_function_eV": [2.93, 5.42], "mean_tensile_surface_stress_averaged_over_directions_N_per_m": -0.2, "outer_atoms_move_out_from_slab_middle_A": [{"Ca": -0.3}, {"P": -0.18}], "moment_within_spheres_of_topmost_atoms_μB": [{"Fe": 2.28}, {"Fe": 2.09}], "their_moment_within_spheres_in_the_crystal_μB": [{"Fe": 2.21}, {"Fe": 2.21}]}, "structure": {"cell": {"a": 3.79, "c": 11.166}, "sites": [["Ca", "2a", 0, 0, 0], ["Fe", "4d", 0, 0.5, 0.25], ["P", "4e", 0, 0, 0.3601]], "relaxed_in": "r²SCAN", "starting_structure": "a measured one from the Crystallography Open Database", "slab": {"atoms": 30, "thickness_A": 16.7, "surface_cell": {"a": 5.43, "b": 5.29, "gamma": 90.0}}}, "ground_state": {"method": "r²SCAN", "program": "dft", "energy_above_hull_meV_per_atom": 0, "magnetic_order": "antiferromagnetic"}, "notes_on_the_results": {"notes": ["Another cut of this face gives 0.81 J/m².", "The remaining notes are on the crystal's structure and ground state.", "Its volume ends 8% larger and its cell's c ends 12% longer than in the measured structure from which it began, which is beyond the usual error.", "In its magnetic order, a distortion strains the crystal by up to 1.3%, which is averaged out in the structure that is given."]}, "run_times": {"this_property": ["The learned potential PET-OMat, first guess at the structure, which DFT may not use (10 atoms): 10 s on 4 vCPUs (Intel Xeon).", "The learned potential PET-OMat, screening and relaxations of candidate slabs, 3 runs (at most 96 atoms): from 82 s (1 face) to 4.2 min (12 faces) on 16 vCPUs (AMD EPYC), summing to 7.0 min.", "r²SCAN relaxation in a fixed cell, 4 runs (spin-polarised, cell with vacuum): from 71 s (30 atoms, 30 k-points, 7 steps) to 4.0 min (30 atoms, 49 k-points, 5 steps) on 16 vCPUs (AMD EPYC), summing to 9.3 min.", "r²SCAN single point, 7 runs (spin-polarised): from 26 s (10 atoms, 1,320 k-points) to 3.2 min (50 atoms, 56 k-points, cell with vacuum) on 16 vCPUs (AMD EPYC), summing to 11 min.", "Together these used 7.4 vCPU-hours.", "These runs were for 4 cuts of its faces together."]}}